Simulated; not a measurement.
{"formula": "LaPdAl4", "space_group": "Cmcm", "property": "relaxed structure and formation energy", "method": {"name": "r²SCAN", "program": "dft", "known_error": "On alloys and other crystals with few anions or none in our tests, it missed measured formation enthalpies by 0.05 eV per atom and volumes by 1.5% on average. Its competing phases and elements may have used any of our builds. Put on one zero, their energies agreed within 0.13 meV per atom in nine of ten, but about one magnetic run in fifty ended in another state."}, "notes": ["A learned potential took the relaxation's first steps, and DFT finished it. No distortion of lower symmetry was looked for, except any that an order of spins or orbitals brings, so the crystal may be unstable against one.", "The hull is built from a list of measured and predicted phases of these elements, in the same method. Most of those were relaxed by a learned potential and then loosely by DFT, which in a few left the potential's cell as it was.", "In our tests the cohesive energies of 22 transition metals missed by 0.4 eV per atom on average, and a compound carries its elements' errors in proportion.", "The states at the Fermi level are averaged over about 0.1 eV.", "A label such as Al1 counts that element's sites, in the structure's order.", "The formation energy is relative to double hcp La, fcc Pd (ferromagnetic in r²SCAN, unlike the real metal; the moments lower that metal by about 10 meV per Pd atom) and fcc Al.", "Our list of phases has no other structure of this formula, so none was compared."], "structure": {"cell": {"a": 4.286, "b": 16.103, "c": 6.782}, "sites": [["La", "4c", 0, 0.386, 0.25], ["Pd", "4c", 0, 0.7241, 0.25], ["Al", "4a", 0, 0, 0], ["Al", "4c", 0, 0.5744, 0.25], ["Al", "8f", 0, 0.1865, 0.0542]], "relaxed_in": "r²SCAN", "before_relaxation": {"source": "a calculated one from the Alexandria database", "space_group": "Cmcm", "cell": {"a": 4.311, "b": 16.132, "c": 6.783}, "sites": [["La", "4c", 0, 0.3854, 0.25], ["Pd", "4c", 0, 0.7241, 0.25], ["Al", "4a", 0, 0, 0], ["Al", "4c", 0, 0.5731, 0.25], ["Al", "8f", 0, 0.1847, 0.0537]]}}, "values": {"formation_energy_eV_per_atom": -0.636, "energy_above_hull_meV_per_atom": 39, "cohesive_energy_eV_per_atom": 4.37, "band_gap_eV": 0.0, "states_at_fermi_level_per_eV_per_atom": 0.33, "unenhanced_sommerfeld_coefficient_mJ_per_K2_per_mol_of_atoms": 0.79, "density_g_per_cm3": 5.01, "volume_Å3_per_atom": 19.5, "magnetic_order": "none", "dimensions_of_bonding": 3, "is_polar": false, "nearest_neighbours_Å": {"Pd–Al": 2.41, "Al–Al": 2.66, "La–Al": 3.03}, "neighbours": {"La": "13 Al at 3.03 to 3.48 Å and 2 Pd at 3.37 Å", "Pd": "7 Al (1 at 2.41, 2 at 2.52 and 4 at 2.59 Å) and 2 La at 3.37 Å", "Al1": "6 Al (4 at 2.98 and 2 at 3.03 Å) and 4 La at 3.29 Å", "Al2": "1 Pd at 2.41 Å, 8 Al (4 at 2.98 and 4 at 3.10 Å) and 3 La (1 at 3.03 and 2 at 3.45 Å) [distorted cuboctahedron]", "Al3": "3 Pd (1 at 2.52 and 2 at 2.59 Å), 6 Al (1 at 2.66 and 5 at 3.03 to 3.10 Å) and 3 La (2 at 3.20 and 1 at 3.48 Å)"}, "lowest_mixture_of_other_formulas": [{"formula": "La2PdAl7", "space_group": "I4_1md", "share_of_atoms": 0.556, "formation_energy_eV_per_atom": -0.611, "structure_is_by_analogy": true}, {"formula": "LaPd2Al5", "space_group": "Immm", "share_of_atoms": 0.444, "formation_energy_eV_per_atom": -0.754, "structure_is_by_analogy": true}], "energy_above_that_mixture_meV_per_atom": 39}, "notes_on_the_results": {"notes": ["The relaxed crystal is itself among the listed phases, one built by analogy with a form of CePdAl₄.", "No lower state came from starting with parallel spins."]}, "run_times": {"relaxation_and_ground_state": ["The learned potential PET-MAD, first guess at the structure, which DFT may not use (12 atoms): 12 s on 4 vCPUs (AMD EPYC).", "r²SCAN single point, 5 runs (12 atoms): from 14 s (160 k-points, light settings) to 27 s (360 k-points) on 4 vCPUs (Intel Xeon), summing to 1.7 min.", "r²SCAN relaxation, 2 runs (12 atoms): 11 s (162 k-points, 5 steps) and 15 s (360 k-points, 4 steps) on 16 vCPUs (AMD EPYC).", "r²SCAN single point with band energies (12 atoms, 200 k-points, bands at 190 k-points): 10 s on 16 vCPUs (AMD EPYC).", "Together these used 17 vCPU-minutes."]}}